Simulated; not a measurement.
{"formula": "Rb4AcNp3O12", "space_group": "C2/m", "property": "magnetic ground state among collinear orders", "method": {"name": "r²SCAN+U (U = 1 eV on Np)", "program": "dft", "known_error": "Our tests don't give its error for the magnetic order of a compound of Np or Pu, and it can choose the wrong order, or give one to a crystal that really has none."}, "notes": ["The moments are spins alone, and a site's is that within a sphere whose radius is about 0.4 of its atom's shortest bond.", "A label such as Np2 counts that element's sites, in the structure's order.", "The values with spin–orbit coupling rest on a further run, with no atom moved and the spins started along c. All the others leave it out. A small change in an actinide's spin doesn't show that the coupling matters little.", "The moments on neptunium are the spins alone, without the orbital moment, which opposes the spin and is usually as large or larger. The real moments on neptunium, and their order, may be quite different, or they may vanish.", "With spin–orbit coupling a gap in r²SCAN+U is usually too narrow, so it needn't be nearer the real one than the gap without.", "With a U, an order of the f orbitals can distort a crystal far more than it really does."], "caution": "Some of these results are doubtful; see the notes after them.", "values": {"magnetic_order": "antiferromagnetic", "kind_of_order_is_decided_in_this_method": true, "net_moment_μB_per_formula_unit": 0.0, "site_moments_μB": {"Np2": [1.04, -1.04], "Np1": [1.67, -1.67], "O3": [0.06, -0.06], "O4": [0.05, -0.05], "O2": [0.09, -0.09]}, "with_spin_orbit": {"sizes_of_spin_moments_μB": {"Np": {"from": 0.96, "to": 1.53}}}, "without_it_on_the_same_k_points": {"sizes_of_spin_moments_μB": {"Np": {"from": 1.04, "to": 1.67}}}, "list_of_orders_from_another_structure_or_filling": [{"order": "the ground state's order (spins opposed in 1/3 of the Np–Np pairs at 4.40 Å)", "energy_meV_per_magnetic_atom": -9.9}, {"order": "spins opposed in 2/3 of the Np–Np pairs at 4.40 Å", "energy_meV_per_magnetic_atom": -3.6}, {"order": "parallel spins", "energy_meV_per_magnetic_atom": 0}, {"order": "spins opposed in all of the Np–Np pairs at 4.40 Å", "energy_meV_per_magnetic_atom": 102}]}, "structure": {"cell": {"a": 8.788, "b": 12.458, "c": 7.615, "beta": 125.11}, "sites": [["Rb", "2a", 0, 0, 0], ["Rb", "2b", 0, 0.5, 0], ["Rb", "4f", 0.25, 0.25, 0.5], ["Ac", "2c", 0, 0, 0.5], ["Np", "2d", 0, 0.5, 0.5], ["Np", "4e", 0.25, 0.25, 0], ["O", "4g", 0, 0.2499, 0], ["O", "4i", 0.2775, 0, 0.4967], ["O", "8j", 0.1311, 0.3691, 0.7619], ["O", "8j", 0.1382, 0.1378, 0.7755]], "relaxed_in": "r²SCAN+U (U = 1 eV on Np)", "starting_structure": "a calculated one from the Alexandria database"}, "ground_state": {"method": "r²SCAN+U", "program": "dft", "energy_above_hull_meV_per_atom": 29}, "notes_on_the_results": {"notes": ["By their coarse meshes of k-points, the list's energies can be several meV off.", "The runs in the list of orders had another structure, spin state or filling of the orbitals than the ground state, so their energies don't measure the coupling of its spins.", "The crystal's structure is within 0.1 Å of space group I4/mmm.", "The crystal's relaxation began in space group Im-3m with 20 atoms in the primitive cell, and didn't keep that symmetry.", "Spins are opposed in all of the Np2–Np2 pairs at 4.39 Å and in none of the Np1–Np2 pairs at 4.40 Å. The pairs that O bridges at over 140° are Np–O–Np at 4.40 Å (180°), 1/3 opposed.", "This is the lowest state found from five collinear starts. The list's distances and energies, per Np, are from rougher runs with fewer k-points, on the structure to which parallel spins first relaxed. With the two compared states relaxed and with the full k-points, this state lies 4.6 meV per Np below parallel spins. The list leaves out the state without moments, which lies at +780. In the list, the states at 0 and +102 are metals.", "Parallel spins gain 121 meV per Np by a distortion that changes the crystal's symmetry, to which an opposed order led, and the comparison allows for that. Much of that gain may come from another filling of the f orbitals, and not from the atoms' moves.", "The electrons with a U may settle in several states, and this is the lowest that a search found in this cell. The orbitals with a U have less symmetry than the starting structure, and the atoms were free to follow. A run that starts from free atoms' orbitals, with high parallel spins, ends instead in a metal. That lies 8 meV per atom above the lowest state that a search of the orbitals finds, with both on a starting guess that a learned potential had relaxed and DFT hadn't.", "The ground state's band edges weren't searched for again with spin–orbit coupling, so its gap with that may be too wide."]}}